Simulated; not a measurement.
{"formula": "K2Rh2USe6", "space_group": "C2/m", "property": "orbital make-up of the electronic states", "method": {"name": "r²SCAN+rVV10, with Löwdin's projections of the states", "program": "our DFT code", "known_error": "In our tests on 61 crystals, our DFT code and VASP agreed within 0.05 eV on a centre and 1 point on a share nine times in ten, but another choice of orbitals often changes a share by 10 to 60% of itself, and typically moves a centre by 0.1 eV, or by 0.3 for an early metal's d and 0.7 for a metal's p."}, "notes": ["Our DFT code projects the states on free atoms' orbitals, made orthogonal by Löwdin's method, and our own script averages over energy, so counts and shares are approximate.", "A shell's centre is the mean energy of the middle 80% of its filled states, over all its element's atoms, and its marks are the means around their 10% and 90% points. Its count includes its share of the bonds, so a formally empty shell has one too.", "Energies are from the valence-band top, and states are counted down to −12 eV, or −17 for K 3p, U 6d and Se 4p. A shell may have gaps between its marks, so its centre is a mean and needn't be a level. Weight in a distant band can pull a mark far out, and the centre too.", "In reality the 5f states of U are much changed by spin–orbit coupling and by correlation, which are left out, so their figures are only a rough guide.", "The shares of the highest filled and the lowest empty state are means over any states that are degenerate with them. Those within 0.3 eV can differ, since a flatter band nearby can outweigh that state.", "The rest of the states lies in shells that aren't named, such as most elements' outer s, or in no orbital, as between the atoms. Most metals' empty p shells aren't projected on, so their neighbours' counts and shares take in part of that weight.", "The d shell of U is wide enough to take in part of the neighbours' states, so its weight in the filled states can be too high.", "These states are calculated without spin–orbit coupling, which would split Se 4p, and could mix or swap the make-up of the band edges.", "The remaining notes are on the crystal's structure and ground state.", "A partly filled 5f shell has several states in r²SCAN, and a calculation can end in one that is up to 0.1 eV per atom above the lowest, with another gap and another ranking of the magnetic orders.", "The ground state's moments on uranium are the spins alone, without the orbital moments that spin–orbit coupling brings. The real moments on uranium, and their order, may be quite different, or they may vanish.", "r²SCAN puts the filled 5f levels of uranium too high and the empty ones too low, so the real gap may be much wider than r²SCAN's.", "The ground state's band edges weren't searched for again with spin–orbit coupling, so its gap with that may be too wide. The ground state's two gaps alone don't show whether spin–orbit coupling has inverted the bands.", "With spin–orbit coupling a gap in r²SCAN+rVV10 is usually too narrow, unless the bands are inverted, so it needn't be nearer the real one than the gap without.", "r²SCAN+rVV10 can choose the wrong magnetic order, or give one to a crystal that really has none."], "structure": {"cell": {"a": 6.34, "b": 11.391, "c": 8.094, "beta": 104.08}, "sites": [["K", "4g", 0, 0.1551, 0], ["Rh", "4h", 0, 0.3347, 0.5], ["U", "2c", 0, 0, 0.5], ["Se", "4i", 0.3141, 0, 0.3077], ["Se", "8j", 0.2387, 0.1846, 0.6884]], "relaxed_in": "r²SCAN+rVV10", "starting_structure": "a calculated one from the Alexandria database"}, "values": {"filled_shells": {"K 3p": {"electrons_per_atom": 6.0, "centre_eV": -14.7, "lower_mark_eV": -14.9, "upper_mark_eV": -14.4}, "Rh 4d": {"electrons_per_atom": 7.9, "centre_eV": -2.75, "lower_mark_eV": -4.7, "upper_mark_eV": -1.0}, "U 6d": {"electrons_per_atom": 2.4, "centre_eV": null, "lower_mark_eV": null, "upper_mark_eV": -1.5}, "U 5f": {"electrons_per_atom": 3.0, "centre_eV": -0.49, "lower_mark_eV": -2.3, "upper_mark_eV": 0.0}, "Se 4p": {"electrons_per_atom": 4.5, "centre_eV": -3.11, "lower_mark_eV": -4.9, "upper_mark_eV": -1.1}}, "shares_within_0.3_eV_of_the_valence_band_top_percent": {"U 5f": 84, "Se 4p": 9, "Rh 4d": 5, "the rest": 1}, "shares_within_0.3_eV_of_the_conduction_band_bottom_percent": {"U 5f": 44, "Rh 4d": 24, "Se 4p": 22, "U 6d": 2, "the rest": 8}, "shares_of_the_highest_filled_state_percent": {"U 5f": 79, "Se 4p": 12, "Rh 4d": 7, "the rest": 1}, "shares_of_the_lowest_empty_state_percent": {"U 5f": 41, "Rh 4d": 29, "Se 4p": 17, "U 6d": 2, "the rest": 10}}, "ground_state": {"method": "r²SCAN+rVV10", "program": "our DFT code", "energy_above_hull_meV_per_atom": 42, "magnetic_order": "antiferromagnetic"}, "notes_on_the_results": {"notes": ["Part of U 6d lies far down, among the s bands, which pull its lower mark down to −13.3 eV, and can pull its centre too, which comes out at −4.72 eV, so neither is given as a value.", "The highest energy at which K 3p holds most of the states is −14.51 eV, and the next band begins 0.15 eV above that."]}, "run_times": {"this_property": ["Our DFT code, r²SCAN+rVV10 single point with density of states, with its SCF unconverged (22 atoms, 60 k-points, 378-point k-mesh for the density of states, spin-polarised): 4.0 min on 16 vCPUs (AMD EPYC).", "Our DFT code, r²SCAN+rVV10 single point with density of states (22 atoms, 60 k-points, 378-point k-mesh for the density of states, spin-polarised): 11 min on 32 vCPUs (Intel Xeon).", "Together these used 7.1 vCPU-hours."]}}